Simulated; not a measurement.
{"material": "amorphous SiO₂/largely crystalline HfO₂ with an oxide layer of 75% V and 25% Ta", "family": "dipole layers between amorphous silica and largely crystalline hafnia", "design": {"dopant": "Ta", "codopant": "V", "share": 75}, "added_cations_1e14_per_cm2": {"Ta": 1.81, "V": 5.44}, "method": "Learned potentials made this structure. NEP89 quenched the two films, and PET-MAD relaxed them, and then, with every mass set to 25 u, melted the middle of the stack at 5000 K, held it at 3200 K for 4.5 ps, cooled it to 1400 K in 9 ps and then to 100 K, and relaxed it. r²SCAN at 500 eV (PAW, Γ point, dipole correction) then relaxed it for up to 12 steps, towards 0.12 eV/Å. Atoms tagged 0 stayed where the potentials put them, and those tagged 2 moved as one body. The undoped stacks' and crystalline oxides' values were calculated beforehand in the DFT code, with the same PAW files. A threshold shift is the vacuum step of a blank, which is the same stack with a layer of HfO₂, less this stack's.", "check_against_measurements": "This method missed its check: for six elements, differences between mean shifts were 0.32 V off, where 0.25 was allowed and predicting no change gives 0.44. That supports a large change's direction, and not its size. The other quantities are unchecked. No measured shift was compared for V.", "limits": "There is no silicon channel, gate metal or fixed charge, and the layer was put at the interface by hand. The potentials have no explicit long-range electrostatics. PET-MAD's energies favour large dipoles more than r²SCAN's do, so it probably exaggerates differences between layers. The slab's free faces can set its gap. The melt's height is fixed by an assumed volume for each oxide, which the added thickness mostly repeats.", "note": "This is one small glass. Its step scatters from glass to glass by 0.6 to 1.2 V, depending on the layer, so only the mean of many is a prediction. A state's shares are as the DFT code divides it among the atoms, and another division would give other shares.", "zero_of_the_shifts": "The blank only adds HfO₂ to HfO₂, which should shift nothing, yet its vacuum step lies 0.26 ± 0.05 V from that of the stack with no layer, for an unknown cause. So the zero of these shifts is unsure by about that much, and those from the blank were mostly more negative than the measured ones.", "threshold_shift_of_all_cells_V": {"mean": -0.383, "standard_error": 0.068, "cells": 124, "mean_from_the_stack_with_no_layer": -0.123}, "r2SCAN": {"vacuum_step_hafnia_less_silica_eV": -0.396, "slab_gap_eV": 2.098, "highest_filled_state_shares": {"Si": 0.0, "O": 0.95, "Hf": 0.04, "V": 0.0, "Ta": 0.0}, "lowest_empty_state_shares": {"Si": 0.03, "O": 0.27, "Hf": 0.0, "V": 0.71, "Ta": 0.0}, "threshold_shift_V": -0.845, "largest_force_left_eV_per_angstrom": 1.691, "dopants": {"Ta": {"effective_coordination_number": 4.83, "oxygen_bond_angstrom": 1.922, "share_of_its_oxygens_on_Si": 0.1, "share_of_its_oxygens_on_Hf": 0.7}, "V": {"effective_coordination_number": 4.28, "oxygen_bond_angstrom": 1.754, "share_of_its_oxygens_on_Si": 0.31, "share_of_its_oxygens_on_Hf": 0.5}}, "Si_O_Si_bridges": 41, "oxygens_on_one_Si": 14, "O_O_bonds": 0}, "structure_from_the_learned_potentials": {"cell_angstrom": [10.5, 10.5, 30.0], "elements": "Si Si O O O O Si Si O Si Si Si O O Si O O O O O Si Si Si O Si Si O O Si Si O Si O O O O O Si Si O O O O O O O O O O O Si O Si O O O Si O O O Si O O O O O O O O Si Si O O O O O Hf Hf Hf O O O Hf O O O O O Hf O Hf O Hf O O O O Hf O O Hf O Hf Hf Hf O O Hf Hf O Hf O O O O O Hf O O O O O Hf Hf Hf O Hf O Hf O O O O O O Hf O O O O O Hf O Hf V V O O V O O V O Ta O O V O O O O O O O O Ta O O O O O V", "tags": "1110111010001000001010101001111100010000111001100100101001011110011001011121111112121222212121211222122211121122221211122121211222111122222211211111111111111111111111111111", "positions_angstrom": [[2.601, 0.554, 12.45], [8.188, 0.982, 9.305], [1.84, 5.702, 9.621], [2.651, 1.291, 7.294], [4.197, 0.192, 12.523], [7.744, 0.805, 12.883], [4.37, 9.048, 12.438], [8.625, 1.405, 6.185], [9.663, 9.531, 12.74], [2.862, 2.906, 7.225], [1.826, 6.92, 8.578], [10.411, 3.842, 6.135], [5.296, 6.498, 10.894], [6.499, 3.457, 7.458], [7.624, 4.631, 7.502], [4.256, 3.054, 6.303], [7.015, 5.874, 6.678], [8.949, 10.359, 5.762], [5.943, 8.64, 12.411], [7.37, 8.236, 5.636], [9.114, 0.449, 12.104], [3.783, 0.12, 7.332], [2.333, 4.204, 9.936], [3.461, 9.398, 6.301], [6.5, 7.434, 11.48], [7.291, 8.768, 8.843], [8.755, 1.414, 7.828], [9.757, 6.886, 12.299], [8.719, 5.662, 12.518], [7.636, 3.944, 10.352], [4.248, 2.19, 17.17], [4.587, 0.558, 17.206], [2.096, 7.242, 5.431], [6.136, 8.044, 7.953], [7.091, 1.838, 5.699], [9.247, 2.435, 20.834], [9.135, 4.276, 7.048], [0.604, 6.722, 5.919], [6.324, 7.329, 6.489], [3.176, 3.6, 8.683], [10.203, 1.661, 12.254], [1.934, 10.417, 13.813], [7.79, 2.4, 9.962], [7.843, 4.937, 9.066], [9.776, 2.42, 5.553], [7.406, 8.0, 10.267], [1.68, 8.35, 9.367], [1.421, 3.504, 6.718], [3.222, 7.095, 7.754], [8.74, 4.474, 11.434], [3.409, 7.758, 6.276], [8.639, 8.682, 7.884], [9.913, 8.086, 13.386], [4.869, 7.239, 5.767], [3.796, 8.577, 10.984], [10.0, 7.893, 5.654], [8.78, 8.806, 6.235], [2.082, 10.467, 10.987], [7.026, 10.352, 9.09], [8.972, 5.121, 14.061], [0.846, 2.748, 11.955], [7.296, 6.426, 12.466], [1.098, 3.244, 10.414], [5.224, 0.85, 7.107], [3.758, 9.966, 8.793], [2.011, 5.018, 14.741], [6.201, 3.958, 11.108], [0.204, 5.249, 5.298], [0.657, 6.54, 7.536], [2.803, 9.366, 9.987], [5.748, 2.313, 6.586], [9.08, 0.268, 10.47], [1.232, 2.45, 21.042], [2.256, 5.765, 17.438], [8.079, 2.505, 24.696], [1.68, 0.677, 19.182], [5.102, 4.247, 20.522], [5.21, 7.693, 20.545], [7.639, 5.869, 18.881], [8.547, 0.059, 15.569], [9.534, 8.757, 18.714], [2.829, 6.01, 24.69], [10.377, 7.907, 20.495], [0.021, 2.508, 24.639], [3.949, 6.015, 20.903], [8.081, 6.004, 24.692], [2.822, 9.509, 24.694], [10.474, 7.761, 22.683], [9.225, 7.757, 24.269], [6.386, 9.414, 21.037], [6.638, 9.505, 23.169], [9.641, 1.301, 18.627], [9.226, 0.754, 24.271], [6.051, 4.657, 18.698], [7.752, 4.252, 22.88], [2.956, 7.843, 15.853], [9.143, 9.57, 20.85], [3.973, 0.756, 24.269], [5.225, 0.755, 22.685], [7.754, 0.753, 22.883], [9.269, 9.06, 16.6], [5.225, 7.754, 22.682], [3.973, 7.758, 24.266], [3.975, 4.257, 24.271], [2.407, 2.621, 19.395], [8.446, 7.132, 17.118], [0.295, 2.938, 15.155], [1.389, 6.01, 23.163], [6.978, 0.861, 14.773], [1.102, 6.07, 21.029], [6.639, 6.004, 23.168], [7.753, 7.756, 22.881], [5.225, 4.256, 22.686], [10.476, 0.756, 22.684], [3.843, 7.683, 19.008], [0.022, 6.009, 24.636], [5.809, 3.532, 16.852], [9.076, 7.787, 14.793], [3.973, 2.268, 20.533], [2.503, 7.76, 22.875], [2.504, 0.76, 22.878], [9.204, 6.23, 20.179], [6.638, 2.502, 23.169], [10.482, 0.736, 20.553], [1.386, 9.51, 23.164], [1.219, 9.515, 20.998], [5.482, 0.808, 20.545], [0.017, 9.51, 24.639], [1.39, 2.508, 23.166], [2.828, 2.509, 24.695], [7.176, 2.367, 17.908], [4.765, 5.152, 16.182], [6.48, 5.92, 20.899], [6.398, 2.652, 21.008], [5.264, 9.505, 24.637], [9.226, 4.254, 24.267], [5.27, 2.505, 24.643], [5.271, 6.009, 24.642], [8.074, 9.506, 24.702], [2.504, 4.258, 22.88], [0.522, 4.103, 12.802], [10.145, 4.324, 20.558], [10.476, 4.254, 22.681], [2.491, 5.996, 19.47], [1.984, 8.883, 14.742], [8.723, 5.941, 15.83], [3.537, 8.432, 13.634], [3.895, 9.651, 20.566], [0.362, 4.372, 14.542], [8.651, 4.067, 19.141], [1.407, 7.868, 19.101], [4.891, 4.978, 11.689], [6.9, 7.807, 19.262], [3.132, 5.977, 15.912], [5.318, 0.395, 18.633], [2.255, 2.12, 12.48], [8.306, 2.184, 19.16], [10.252, 5.39, 16.157], [7.634, 4.901, 16.584], [3.579, 4.273, 19.136], [7.638, 9.788, 17.794], [1.078, 4.21, 19.211], [3.275, 10.078, 17.498], [5.414, 0.156, 15.863], [0.989, 7.853, 13.784], [2.656, 9.38, 19.202], [4.842, 5.14, 13.265], [6.605, 2.689, 15.245], [0.731, 9.234, 15.944], [3.345, 4.337, 11.187], [7.505, 0.702, 19.899], [7.846, 9.413, 19.393]]}, "structure_after_r2SCAN": {"cell_angstrom": [10.5, 10.5, 30.0], "elements": "Si Si O O O O Si Si O Si Si Si O O Si O O O O O Si Si Si O Si Si O O Si Si O Si O O O O O Si Si O O O O O O O O O O O Si O Si O O O Si O O O Si O O O O O O O O Si Si O O O O O Hf Hf Hf O O O Hf O O O O O Hf O Hf O Hf O O O O Hf O O Hf O Hf Hf Hf O O Hf Hf O Hf O O O O O Hf O O O O O Hf Hf Hf O Hf O Hf O O O O O O Hf O O O O O Hf O Hf V V O O V O O V O Ta O O V O O O O O O O O Ta O O O O O V", "tags": "1110111010001000001010101001111100010000111001100100101001011110011001011121111112121222212121211222122211121122221211122121211222111122222211211111111111111111111111111111", "positions_angstrom": [[2.884, 0.556, 12.369], [8.217, 0.968, 9.299], [1.84, 5.702, 9.61], [2.651, 1.291, 7.294], [4.497, 0.31, 12.271], [8.152, 0.666, 12.856], [4.776, 9.206, 12.304], [8.625, 1.405, 6.185], [10.057, 9.382, 12.46], [2.862, 2.906, 7.225], [1.826, 6.92, 8.578], [10.411, 3.842, 6.135], [5.5, 6.53, 11.076], [6.499, 3.457, 7.458], [7.624, 4.631, 7.502], [4.256, 3.054, 6.303], [7.015, 5.874, 6.678], [8.949, 10.359, 5.762], [6.329, 8.786, 12.196], [7.37, 8.236, 5.636], [9.446, 0.323, 11.976], [3.783, 0.12, 7.332], [2.405, 4.245, 9.939], [3.461, 9.398, 6.301], [6.796, 7.442, 11.475], [7.291, 8.768, 8.843], [8.755, 1.414, 7.828], [10.183, 6.744, 12.076], [9.053, 5.633, 12.437], [7.719, 3.93, 10.358], [5.14, 1.992, 17.333], [5.584, 0.382, 17.192], [2.096, 7.242, 5.431], [6.136, 8.044, 7.953], [7.091, 1.838, 5.699], [10.632, 2.411, 20.86], [9.135, 4.276, 7.048], [0.604, 6.722, 5.919], [6.324, 7.329, 6.489], [3.176, 3.6, 8.683], [10.519, 1.532, 12.157], [2.347, 10.286, 13.695], [7.803, 2.378, 9.966], [7.843, 4.937, 9.066], [9.776, 2.42, 5.553], [7.592, 7.894, 10.162], [1.749, 8.314, 9.435], [1.421, 3.504, 6.718], [3.222, 7.095, 7.754], [8.886, 4.411, 11.379], [3.409, 7.758, 6.276], [8.639, 8.682, 7.884], [10.454, 7.969, 13.115], [4.869, 7.239, 5.767], [3.987, 8.612, 10.996], [10.0, 7.893, 5.654], [8.78, 8.806, 6.235], [2.22, 10.47, 10.968], [7.026, 10.352, 9.09], [9.296, 5.079, 13.932], [1.102, 2.69, 11.954], [7.672, 6.508, 12.444], [1.232, 3.252, 10.433], [5.224, 0.85, 7.107], [3.758, 9.966, 8.793], [2.68, 4.087, 14.96], [6.298, 3.984, 11.165], [0.204, 5.249, 5.298], [0.657, 6.54, 7.536], [2.897, 9.33, 10.017], [5.748, 2.313, 6.586], [9.216, 0.249, 10.349], [2.675, 2.43, 20.907], [3.429, 5.623, 17.229], [9.607, 2.466, 24.568], [3.023, 0.647, 19.115], [6.579, 4.24, 20.377], [6.466, 7.669, 20.466], [9.09, 6.044, 19.092], [9.379, -0.252, 15.438], [10.462, 7.97, 18.726], [4.357, 5.971, 24.561], [11.764, 7.742, 20.396], [1.548, 2.469, 24.51], [5.356, 5.884, 20.697], [9.609, 5.965, 24.562], [4.35, 9.47, 24.565], [12.002, 7.722, 22.554], [10.753, 7.718, 24.14], [7.823, 9.348, 20.915], [8.166, 9.466, 23.04], [10.859, 1.417, 18.61], [10.754, 0.715, 24.142], [7.478, 4.839, 18.616], [9.279, 4.213, 22.751], [3.394, 7.207, 15.206], [10.614, 9.523, 20.52], [5.5, 0.717, 24.14], [6.752, 0.716, 22.556], [9.282, 0.714, 22.754], [10.132, 8.764, 16.439], [6.753, 7.715, 22.553], [5.5, 7.719, 24.137], [5.503, 4.218, 24.142], [3.906, 2.536, 19.153], [9.151, 6.979, 16.89], [0.38, 2.61, 15.149], [2.917, 5.971, 23.034], [7.821, 0.741, 14.847], [2.599, 6.022, 20.857], [8.167, 5.965, 23.039], [9.28, 7.717, 22.752], [6.752, 4.216, 22.557], [12.004, 0.717, 22.554], [5.101, 7.639, 18.926], [1.549, 5.97, 24.507], [6.752, 3.586, 17.036], [9.802, 7.66, 14.584], [5.433, 2.302, 20.382], [4.03, 7.721, 22.746], [4.032, 0.72, 22.749], [10.607, 6.07, 20.496], [8.166, 2.463, 23.04], [11.885, 0.797, 20.425], [2.914, 9.47, 23.035], [2.625, 9.432, 20.858], [6.854, 0.765, 20.421], [1.544, 9.47, 24.51], [2.917, 2.469, 23.037], [4.355, 2.47, 24.566], [8.251, 2.426, 18.115], [5.639, 4.808, 15.916], [7.929, 5.927, 20.852], [7.905, 2.635, 20.842], [6.791, 9.466, 24.508], [10.754, 4.214, 24.138], [6.797, 2.466, 24.514], [6.799, 5.97, 24.513], [9.602, 9.466, 24.573], [4.031, 4.219, 22.751], [0.868, 3.981, 12.89], [11.634, 4.214, 20.482], [12.003, 4.215, 22.552], [3.879, 5.925, 19.21], [2.586, 8.638, 14.467], [9.383, 5.782, 15.627], [4.246, 8.581, 13.665], [5.279, 9.514, 20.579], [0.969, 4.002, 14.648], [10.048, 4.1, 19.111], [2.671, 7.805, 18.932], [4.998, 4.996, 11.76], [7.998, 7.819, 19.147], [3.946, 5.464, 15.529], [6.444, 0.197, 18.561], [2.554, 2.118, 12.421], [9.524, 2.285, 19.223], [11.003, 5.265, 15.926], [8.406, 4.676, 16.294], [5.13, 4.188, 18.791], [9.059, 9.783, 17.839], [2.578, 4.121, 19.075], [4.331, 9.86, 17.429], [6.301, -0.039, 15.811], [1.566, 7.84, 13.339], [3.939, 9.283, 19.215], [4.885, 5.069, 13.363], [7.43, 2.466, 15.52], [1.566, 8.959, 15.832], [3.482, 4.471, 11.133], [8.826, 0.613, 19.879], [9.123, 9.306, 19.429]]}, "run_times": ["melt and quench of 2 cells with the learned potential PET-MAD, 64 runs (172 atoms): 4,335 to 5,712 s each on 4 vCPUs (AMD EPYC).", "r²SCAN relaxation, 128 runs (172 atoms): 114 to 1,247 s each on 16 vCPUs (AMD EPYC, Intel Xeon).", "HSE06 single point, 4 runs (172 atoms): 740 to 2,369 s each on 16 vCPUs (AMD EPYC, Intel Xeon)."]}